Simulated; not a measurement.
{"property": "hyperfine couplings of a paramagnetic defect, as ESR and ENDOR would see them", "host": "monoclinic HfO₂", "formula": "HfO2", "defect": "Be on a site of Hf", "symbol": "Be_Hf", "charge": -1, "spin_S": "1/2", "method": "Every coupling is calculated by DFT, and not measured, in the plane-wave PAW program VASP 6.6.1 (a patched build), with the tensors as in Szász, Hornos, Marsman and Gali (Phys. Rev. B 88, 075202). Each is under its method's name: the screened hybrid HSE06; DD-PBE0, an unscreened hybrid with a share of 1/ε∞ = 0.22 of exact exchange (with ε∞ from r²SCAN in our DFT code); the meta-GGA r²SCAN; or the GGA PBEsol. With less exact exchange a trapped carrier tends to spread further. The cell has 144 sites, on r²SCAN's lattice from our DFT code, with the Γ point alone, a cutoff of 400 eV and the PAW files Be_sv, Hf_sv and O. The starting structure and the spin came from an earlier search over sites, shapes and spins, in r²SCAN and HSE06 in our DFT code. HSE06 relaxed it at that spin, aiming at forces under 0.05 eV/Å. Each method was then made self-consistent at that one structure and spin, from HSE06's orbitals. The contact term includes VASP's perturbative term for the core's polarisation at O, which VASP finds with a GGA's potential in every method. It leaves out the frozen core's polarisation at Hf. No quadrupole coupling is given for Hf, as the field gradient there depends too much on the PAW file or on spin–orbit coupling. The calculation is scalar-relativistic, with no spin–orbit coupling, and so has no g shift and no orbital term. It has no vibrations either. Nuclear spins, moments and abundances are from EasySpin's table, after Stone (IAEA INDC(NDS)-0658 and 0650).", "lab_check": "For nuclei other than transition-metal guests' own, the method passed its check against 73 measured couplings of 45 centres: HSE06's median error in a coupling's size was 7%, with 65 within 30%. DD-PBE0's was 7%, r²SCAN's 10% and PBEsol's 19%. HSE06's median error in 16 measured quadrupole couplings' sizes was 8%, and 58 of 71 centres had the point group of their source's model. Signs weren't checked, and many of the measured values were read from abstracts or from others' tables. Another 8 measured centres have no finished calculation.", "known_error": "In tests in HSE06 on a few centres, the largest coupling of the atom with the most spin changed by up to 7% in a cell twice as large (5 centres, in SiC, AlN, Si₃N₄ and HfO₂), by up to 3% with a higher cutoff and finer grids (9 centres), and by under 1% when relaxed further (10). In the first two of those tests, weaker couplings changed by up to 11% and 6%. All of those were at the Γ point. For five more centres in smaller cells of InGaZnO₄, In₂O₃ and ZnO, three of them at a mean-value point, the higher cutoff and finer grids changed none by over 4%. In narrower gaps the spin reaches further, and the errors are larger: for Se⁺ in Si, in PBEsol, 512 sites on a mesh changed the nearest Si's coupling by about 20%, and a weaker one by over a factor of two. Each PAW file was tested on a few small radicals or free ions, against all-electron X2C in PySCF in the same functional, with the coupling's operator by our own code. Each isotope below has VASP's error in a for the worst test with s-like spin, and for the worst with pure p or d spin, whose a comes from polarisation alone, where there was such a test. Those errors are percentages of the all-electron HSE06 value, and a positive one lies on the side away from zero. With p or d spin, much of r²SCAN's and PBEsol's difference from HSE06 in a is this error in the core's treatment, so b and the atoms' spins compare the functionals more fairly. The field gradients weren't tested in that way. Quadrupole couplings of B, Zn, Ga, Ge and In may be somewhat off. Searching 47 defects again, with three times the random moves, found a state that was over 0.1 eV lower at 5 of their 154 stable charges (3%), all in oxides.", "definitions": "Couplings are for H = S·A·I, with the state's whole spin S, and include the sign of the isotope's magnetic moment. The isotropic part a is the contact term. The axial part b is half of the dipolar principal value of largest size, so an axial tensor has a + 2b along its axis and a − b across it. At g = 2, 28.0 MHz splits a line by 1 mT. Vzz is the electric field gradient's principal value of largest size, and η is |Vxx − Vyy|/|Vzz|. In the methods other than HSE06, b and Vzz are from the principal values whose axes lie nearest to HSE06's. An atom's spin is the net spin, in electrons, of all the space that is nearer to it than to any other atom, so a vacancy's is shared among its neighbours. The parts by angular momentum are those within its PAW sphere, which misses much of a diffuse orbital and can take in some of a neighbour's. Places are in Å from the defect's middle. They and the axes are in the Cartesian frame of the primitive cell below. A small v is a vacancy.", "notes": ["In the search this charge was never the lowest, at any Fermi level in the gap, so it would be seen only out of equilibrium, as after light or irradiation.", "The quadrupole coupling of Be may be somewhat too large, through its PAW file.", "In r²SCAN the a of Be is a little rough. "], "structure_in_HSE06": {"in_words": "One Be lies between the sites, with 3 O at 1.53 to 1.57 Å and 1 Hf at 2.59 Å. A 7-fold site of Hf is empty, 1.07 Å from the Be.", "atoms_as_element_x_y_z_spin": ["Be 0.49 -0.18 0.13 0.00", "O 0.72 -1.33 -0.86 0.00", "O 1.30 1.14 0.12 0.01", "O 0.35 -0.55 1.65 0.00", "O -1.34 1.75 -1.66 0.66", "O -2.21 -1.03 0.98 0.00", "O -1.71 1.87 1.14 0.01", "O -1.71 -0.98 -1.91 0.00", "Hf 1.99 0.63 2.07 0.00", "O 3.09 -0.96 0.84 0.00", "O -3.36 2.10 -2.44 0.31"]}, "spin_on_all_atoms_by_element": {"HSE06": {"Be": 0.0, "Hf": -0.03, "O": 1.03}, "DD-PBE0": {"Be": 0.0, "Hf": -0.02, "O": 1.02}, "r²SCAN": {"Be": 0.0, "Hf": -0.03, "O": 1.03}, "PBEsol": {"Be": 0.0, "Hf": -0.02, "O": 1.02}}, "isotopes": {"⁹Be": {"I": "3/2", "γ/2π_MHz/T": -5.983, "Q_barn": 0.0529, "natural_abundance_percent": 100.0, "tests_on_radicals": {"with s-like spin": {"all_electron_a_in_HSE06_MHz": -180, "VASP's_error_percent": {"HSE06": 0, "r²SCAN": -8, "PBEsol": 1}}, "VASP's_error_in_b_in_HSE06_percent": -4}}, "¹⁷O": {"I": "5/2", "γ/2π_MHz/T": -5.774, "Q_barn": -0.0256, "natural_abundance_percent": 0.038, "tests_on_radicals": {"with s-like spin": {"all_electron_a_in_HSE06_MHz": -275, "VASP's_error_percent": {"HSE06": 3, "r²SCAN": 15, "PBEsol": 6}}, "with pure p spin": {"all_electron_a_in_HSE06_MHz": -58.8, "VASP's_error_percent": {"HSE06": 5, "r²SCAN": 69, "PBEsol": 19}}, "VASP's_error_in_b_in_HSE06_percent": 2}}, "¹⁷⁷Hf": {"I": "7/2", "γ/2π_MHz/T": 1.728, "Q_barn": 3.37, "natural_abundance_percent": 18.6, "tests_on_radicals": {"with pure d spin": "none", "with s-like spin": {"all_electron_a_in_HSE06_MHz": 511, "VASP's_error_percent": {"HSE06": 10, "r²SCAN": 10, "PBEsol": 12}}, "VASP's_error_in_b_in_HSE06_percent": -7}}}, "about_the_shells": "No symmetry was imposed on the runs. The approximate point group has those of the crystal's operations that keep the nearby atoms within 0.07 Å (0.2 Å in a flexible network, if its bonds match), and the main spins and their couplings within 15%, in HSE06 or on a mesh if one was run. Spins and tensors are averaged over it, since the supercell and its k-point often have less symmetry than the defect. Where they split like nuclei by more than that, the group found is too low. A shell is the nuclei of one element that lie about as far from the defect's middle and whose principal values match within about 5% of the largest, by symmetry or by chance. Its values are their mean, and its place, neighbours and axis are those of one of them. Only the defect's own atoms, those with the most spin and the most strongly coupled are given, and none that lies nearly as close to the defect's image in the next cell. The values are for one frozen structure, whose spin can be gathered on fewer atoms than ESR finds. A real centre that hops or tunnels between like distortions shows their average, and one on another of the host's sites may differ.", "approximate_point_group": "C1", "shells": [{"nucleus": "⁹Be", "count": 1, "role": "the defect's own", "place_Å": "0.49 -0.18 0.13", "from_the_nearest_atom_with_the_most_spin_Å": 3.21, "neighbours": "3 O at 1.53 to 1.57 Å and 1 Hf at 2.59 Å", "spin_on_each_atom": {"HSE06": 0.0, "DD-PBE0": 0.0, "r²SCAN": 0.0, "PBEsol": 0.0}, "isotropic_a_MHz": {"HSE06": 0.14, "DD-PBE0": 0.14, "r²SCAN": 0.11, "PBEsol": 0.07}, "axial_b_MHz": {"HSE06": -0.27, "DD-PBE0": -0.27, "r²SCAN": -0.25, "PBEsol": -0.21}, "principal_values_in_HSE06_MHz": [0.44, -0.39, 0.38], "axis_of_b_in_HSE06": "-0.54 0.63 -0.56", "quadrupole_coupling_eQVzz/h_MHz": {"HSE06": 2.04, "DD-PBE0": 2.03, "r²SCAN": 1.95, "PBEsol": 1.95}, "η_in_HSE06": 0.25}, {"nucleus": "¹⁷O", "count": 1, "role": "the one with the most spin in HSE06", "place_Å": "-1.34 1.75 -1.66", "neighbours": "3 Hf at 2.11 to 2.24 Å and 1 O at 2.19 Å", "spin_on_each_atom": {"HSE06": 0.662, "DD-PBE0": 0.651, "r²SCAN": 0.613, "PBEsol": 0.529}, "spin_in_its_sphere_in_HSE06": {"s": 0.01, "p": 0.553}, "isotropic_a_MHz": {"HSE06": -38.6, "DD-PBE0": -35.7, "r²SCAN": -74.3, "PBEsol": -20.3}, "core's_part_of_a_in_HSE06_MHz": 89.5, "axial_b_MHz": {"HSE06": -104, "DD-PBE0": -103, "r²SCAN": -97.0, "PBEsol": -81.5}, "principal_values_in_HSE06_MHz": [-247, 65.7, 65.4], "axis_of_b_in_HSE06": "0.76 -0.39 0.52", "quadrupole_coupling_eQVzz/h_MHz": {"HSE06": -10.8, "DD-PBE0": -10.6, "r²SCAN": -9.77, "PBEsol": -7.83}, "η_in_HSE06": 0.09}, {"nucleus": "¹⁷O", "count": 1, "place_Å": "-3.36 2.10 -2.44", "from_the_nearest_atom_with_the_most_spin_Å": 2.19, "neighbours": "3 Hf at 2.09 to 2.18 Å and 1 O at 2.19 Å", "spin_on_each_atom": {"HSE06": 0.307, "DD-PBE0": 0.311, "r²SCAN": 0.309, "PBEsol": 0.309}, "spin_in_its_sphere_in_HSE06": {"s": 0.009, "p": 0.265}, "isotropic_a_MHz": {"HSE06": -56.3, "DD-PBE0": -53.8, "r²SCAN": -67.3, "PBEsol": -38.6}, "core's_part_of_a_in_HSE06_MHz": 42.8, "axial_b_MHz": {"HSE06": -50.0, "DD-PBE0": -50.5, "r²SCAN": -49.9, "PBEsol": -47.6}, "principal_values_in_HSE06_MHz": [-156, -6.69, -5.86], "axis_of_b_in_HSE06": "0.96 0.15 0.25", "quadrupole_coupling_eQVzz/h_MHz": {"HSE06": -5.52, "DD-PBE0": -5.57, "r²SCAN": -5.35, "PBEsol": -5.11}, "η_in_HSE06": 0.44}, {"nucleus": "¹⁷⁷Hf", "count": 1, "place_Å": "-5.16 3.22 -2.72", "from_the_nearest_atom_with_the_most_spin_Å": 4.23, "neighbours": "7 O at 2.02 to 2.25 Å", "spin_on_each_atom": {"HSE06": 0.009, "DD-PBE0": 0.009, "r²SCAN": 0.008, "PBEsol": 0.009}, "spin_in_its_sphere_in_HSE06": {"s": 0.001, "p": 0.003, "d": 0.005}, "isotropic_a_MHz": {"HSE06": 30.3, "DD-PBE0": 30.7, "r²SCAN": 28.4, "PBEsol": 24.8}, "axial_b_MHz": {"HSE06": 4.96, "DD-PBE0": 5.08, "r²SCAN": 5.21, "PBEsol": 5.79}, "principal_values_in_HSE06_MHz": [40.2, 25.4, 25.2], "axis_of_b_in_HSE06": "0.80 -0.58 0.15"}, {"nucleus": "¹⁷⁷Hf", "count": 1, "place_Å": "-2.73 2.78 -0.46", "from_the_nearest_atom_with_the_most_spin_Å": 2.11, "neighbours": "7 O at 2.02 to 2.34 Å", "spin_on_each_atom": {"HSE06": -0.014, "DD-PBE0": -0.014, "r²SCAN": -0.013, "PBEsol": -0.01}, "spin_in_its_sphere_in_HSE06": {"s": -0.001, "d": -0.014}, "isotropic_a_MHz": {"HSE06": -33.5, "DD-PBE0": -32.4, "r²SCAN": -29.1, "PBEsol": -23.3}, "axial_b_MHz": {"HSE06": 1.07, "DD-PBE0": 1.13, "r²SCAN": 1.32, "PBEsol": 1.96}, "principal_values_in_HSE06_MHz": [-35.4, -33.7, -31.3], "axis_of_b_in_HSE06": "0.87 -0.41 0.27"}, {"nucleus": "¹⁷⁷Hf", "count": 1, "place_Å": "-2.26 0.51 -3.21", "from_the_nearest_atom_with_the_most_spin_Å": 2.19, "neighbours": "7 O at 2.03 to 2.20 Å", "spin_on_each_atom": {"HSE06": -0.013, "DD-PBE0": -0.013, "r²SCAN": -0.012, "PBEsol": -0.009}, "spin_in_its_sphere_in_HSE06": {"s": -0.001, "p": -0.001, "d": -0.013}, "isotropic_a_MHz": {"HSE06": -22.7, "DD-PBE0": -22.1, "r²SCAN": -21.1, "PBEsol": -17.5}, "axial_b_MHz": {"HSE06": -0.77, "DD-PBE0": -0.76, "r²SCAN": -0.72, "PBEsol": -0.63}, "principal_values_in_HSE06_MHz": [-24.3, -22.7, -21.2]}, {"nucleus": "¹⁷⁷Hf", "count": 1, "place_Å": "-0.07 3.23 -2.77", "from_the_nearest_atom_with_the_most_spin_Å": 2.24, "neighbours": "7 O at 2.03 to 2.24 Å", "spin_on_each_atom": {"HSE06": -0.006, "DD-PBE0": -0.005, "r²SCAN": -0.006, "PBEsol": -0.005}, "spin_in_its_sphere_in_HSE06": {"p": -0.001, "d": -0.005}, "isotropic_a_MHz": {"HSE06": -10.6, "DD-PBE0": -10.3, "r²SCAN": -10.9, "PBEsol": -9.19}, "axial_b_MHz": {"HSE06": -0.7, "DD-PBE0": -0.68, "r²SCAN": -0.67, "PBEsol": -0.47}, "principal_values_in_HSE06_MHz": [-12.0, -9.94, -9.84], "axis_of_b_in_HSE06": "0.48 0.71 -0.51"}, {"nucleus": "¹⁷O", "count": 1, "place_Å": "-1.71 1.87 1.14", "from_the_nearest_atom_with_the_most_spin_Å": 2.83, "neighbours": "3 Hf at 2.05 to 2.10 Å", "spin_on_each_atom": {"HSE06": 0.011, "DD-PBE0": 0.011, "r²SCAN": 0.017, "PBEsol": 0.023}, "spin_in_its_sphere_in_HSE06": {"s": 0.001, "p": 0.01}, "isotropic_a_MHz": {"HSE06": -3.98, "DD-PBE0": -3.94, "r²SCAN": -4.91, "PBEsol": -4.02}, "core's_part_of_a_in_HSE06_MHz": 1.66, "axial_b_MHz": {"HSE06": -2.38, "DD-PBE0": -2.47, "r²SCAN": -3.28, "PBEsol": -4.05}, "principal_values_in_HSE06_MHz": [-8.74, -1.69, -1.51], "axis_of_b_in_HSE06": "-0.10 -0.06 0.99", "quadrupole_coupling_eQVzz/h_MHz": {"HSE06": 0.87, "DD-PBE0": 0.87, "r²SCAN": 0.9, "PBEsol": 0.9}, "η_in_HSE06": 0.81}], "agreement_between_methods": {"about": "Each is against HSE06. The overlap is 1 − Σ|s − s′|/Σ(|s| + |s′|) over all atoms, and is 1 where their spins are the same. The counts and the mean are over the shells above that have a principal value of 5 MHz or more in HSE06, and the mean is of the changes' sizes, in the principal value whose axis lies nearest to that of HSE06's largest. DD-PBE0 has nearly HSE06's share of exact exchange in this host, so their agreement is little test.", "DD-PBE0": {"overlap_of_the_atoms'_spins": 0.99, "shells_with_the_same_sign_of_a": "7 of 7", "same_strongest_shell": true, "mean_change_in_the_largest_principal_value_percent": 2}, "r²SCAN": {"overlap_of_the_atoms'_spins": 0.95, "shells_with_the_same_sign_of_a": "7 of 7", "same_strongest_shell": true, "mean_change_in_the_largest_principal_value_percent": 10}, "PBEsol": {"overlap_of_the_atoms'_spins": 0.87, "shells_with_the_same_sign_of_a": "7 of 7", "same_strongest_shell": true, "mean_change_in_the_largest_principal_value_percent": 22}}, "host_crystal": {"space_group": "P2_1/c", "primitive_cell_Å": ["5.1136 0.0000 -0.0068", "0.0000 5.1816 0.0000", "-0.8647 0.0000 5.2237"], "supercell_matrix": [[-1, 2, -1], [1, 2, 1], [2, -1, -1]], "nearest_image_Å": 12.4}, "run_times": ["a rough start in PBEsol or PBEsol+U, an HSE06 relaxation, and the couplings in HSE06 and then in the three other methods, in VASP (144 atoms): 20,551 s on 16 vCPUs (AMD EPYC)."]}